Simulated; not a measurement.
{"formula": "CsTlCo2Br8", "space_group": "P-1", "property": "band gap", "method": {"name": "HSE06, without phonons or spin–orbit coupling, but for the values that name the coupling", "program": "dft", "known_error": "In our tests on 44 magnetic insulators of 3d metals, HSE06 missed the measured gap, mostly an edge of absorption, by 0.7 eV on average, and was usually too wide."}, "notes": ["Whether the gap is direct is judged in the zone of the magnetic cell, which is twice as large as the crystal's primitive cell and folds its bands.", "That is with the moments along c, and is only an estimate, since a magnet's band edges may be other states in the two methods.", "The remaining notes are on the crystal's structure and ground state.", "r²SCAN+U+rVV10 can choose the wrong magnetic order, or give one to a crystal that really has none.", "With a U, an order of the d orbitals can distort a crystal far more than it really does."], "values": {"band_gap_eV": 1.71, "gap_type": "direct", "least_direct_gap_eV": 1.71, "band_gap_with_spin_orbit_eV": 1.69, "sizes_of_the_largest_moments_within_atomic_spheres_μB": {"Co": 2.86, "Br": 0.16}}, "structure": {"cell": {"a": 6.858, "b": 6.975, "c": 10.481, "alpha": 71.64, "beta": 70.93, "gamma": 61.22}, "sites": [["Cs", "1a", 0, 0, 0], ["Tl", "1h", 0.5, 0.5, 0.5], ["Co", "2i", 0.2647, 0.2526, 0.23], ["Br", "2i", 0.0457, 0.437, 0.6919], ["Br", "2i", 0.1849, 0.9411, 0.3134], ["Br", "2i", 0.3324, 0.3376, 0.9921], ["Br", "2i", 0.4235, 0.837, 0.6839]], "relaxed_in": "r²SCAN+U+rVV10 (U = 2.3 eV on Co)", "starting_structure": "a calculated one from the Alexandria database"}, "ground_state": {"method": "r²SCAN+U+rVV10", "program": "dft", "energy_above_hull_meV_per_atom": 160, "band_gap_eV": 1.02, "band_gap_with_spin_orbit_eV": 1.0, "magnetic_order": "antiferromagnetic"}, "notes_on_the_results": {"notes": ["The gap with spin–orbit coupling is HSE06's, less the 0.02 eV that the coupling takes from the gap in r²SCAN+U+rVV10 on this structure.", "The remaining notes are on the crystal's structure and ground state.", "The crystal's relaxation began in space group R-3 with 12 atoms in the primitive cell, and didn't keep that symmetry."]}, "run_times": {"this_property": ["HSE06 single point with band energies (24 atoms, 12 k-points, bands at 8 k-points, spin-polarised): 79 s on 32 vCPUs (AMD EPYC)."]}}